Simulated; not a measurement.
{"formula": "Cs2KGa9", "space_group": "I-4m2", "property": "Bader charges", "method": {"name": "r²SCAN, with Bader's analysis of the density", "program": "our DFT code", "known_error": "In our tests on over 100 crystals, our DFT code's and VASP's mean charges of an element differed by 0.01 e in the median, and by about 0.3 e at most, in perchlorates, where our DFT code's match a calculation with all the electrons."}, "notes": ["Sites are numbered by element in the order of the structure's list, and are given only where an element's atoms differ by 0.05 e or more.", "A Bader charge is not an oxidation state: in a salt it's usually smaller, and in an alloy it also counts how the atoms share the space.", "Our own script averages the atoms' charges, and gives any maximum of the density on a bond between two like atoms of a non-metal or metalloid to those atoms."], "caution": "The crystal's structure or ground state is in some doubt; see the notes after the results.", "structure": {"cell": {"a": 6.371, "c": 14.931}, "sites": [["Cs", "4e", 0, 0, 0.1234], ["K", "2c", 0, 0.5, 0.25], ["Ga", "2d", 0, 0.5, 0.75], ["Ga", "8i", 0.1919, 0, 0.3593], ["Ga", "8i", 0.2918, 0, 0.5265]], "relaxed_in": "r²SCAN", "starting_structure": "a calculated one, made by putting other elements into a structure from the Materials Project or the Crystallography Open Database and relaxing it with the learned potential PET-OMat"}, "values": {"mean_charges_e": {"Cs": 0.66, "K": 0.77, "Ga": -0.23}, "charges_of_unlike_sites_e": {"Ga1": -0.11, "Ga2": -0.28, "Ga3": -0.22}, "mean_basin_volumes_Å3": {"Cs": 33.8, "K": 21.7, "Ga": 23.7}}, "ground_state": {"method": "r²SCAN", "program": "our DFT code", "energy_above_hull_meV_per_atom": 0, "magnetic_order": "none"}, "notes_on_the_results": {"notes": ["The remaining notes are on the crystal's structure and ground state.", "In r²SCAN, a gap as narrow as this crystal's is often half the real one, or less."]}, "run_times": {"this_property": ["Our DFT code, r²SCAN single point with Bader charges (12 atoms, 147 k-points): 57 s on 4 vCPUs (Intel Xeon)."]}}